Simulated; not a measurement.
{"formula": "BaMg4AuZn2", "space_group": "R-3m", "property": "relaxed structure and formation energy", "method": {"name": "r²SCAN", "program": "dft", "known_error": "On alloys and other crystals with few anions or none in our tests, it missed measured formation enthalpies by 0.05 eV per atom and volumes by 1.5% on average. Its competing phases and elements may have used any of our builds. Put on one zero, their energies agreed within 0.13 meV per atom in nine of ten, but about one magnetic run in fifty ended in another state."}, "notes": ["A learned potential took the relaxation's first steps, and DFT finished it. No distortion of lower symmetry was looked for, except any that an order of spins or orbitals brings, so the crystal may be unstable against one.", "The values with spin–orbit coupling rest on a further run, with no atom moved. All the others leave it out.", "The hull is built from a list of measured and predicted phases of these elements, in the same method. Most of those were relaxed by a learned potential and then loosely by DFT, which in a few left the potential's cell as it was.", "In our tests the cohesive energies of 22 transition metals missed by 0.4 eV per atom on average, and a compound carries its elements' errors in proportion.", "The states at the Fermi level are averaged over about 0.1 eV.", "A label such as Mg1 counts that element's sites, in the structure's order.", "The formation energy is relative to bcc Ba, hcp Mg, fcc Au and hcp Zn.", "Our list of phases has no other structure of this formula, so none was compared."], "structure": {"cell": {"a": 4.67, "c": 30.712}, "sites": [["Ba", "3a", 0, 0, 0], ["Mg", "6c", 0, 0, 0.1385], ["Mg", "6c", 0, 0, 0.4146], ["Au", "3b", 0, 0, 0.5], ["Zn", "6c", 0, 0, 0.245]], "relaxed_in": "r²SCAN", "before_relaxation": {"source": "a calculated one from the Alexandria database", "space_group": "R-3m", "cell": {"a": 4.721, "c": 30.614}, "sites": [["Ba", "3a", 0, 0, 0], ["Mg", "6c", 0, 0, 0.1376], ["Mg", "6c", 0, 0, 0.4134], ["Au", "3b", 0, 0, 0.5], ["Zn", "6c", 0, 0, 0.2495]]}}, "values": {"formation_energy_eV_per_atom": -0.217, "energy_above_hull_meV_per_atom": 107, "cohesive_energy_eV_per_atom": 2.12, "band_gap_eV": 0.0, "states_at_fermi_level_per_eV_per_atom": 0.44, "unenhanced_sommerfeld_coefficient_mJ_per_K2_per_mol_of_atoms": 1.04, "density_g_per_cm3": 4.83, "volume_Å3_per_atom": 24.17, "magnetic_order": "none", "formation_energy_with_spin_orbit_eV_per_atom": -0.222, "band_gap_with_spin_orbit_eV": 0.0, "states_at_fermi_level_with_spin_orbit_per_eV_per_atom": 0.45, "dimensions_of_bonding": 3, "is_polar": false, "nearest_neighbours_Å": {"Mg–Au": 2.62, "Mg–Zn": 2.7, "Ba–Mg": 3.67}, "neighbours": {"Ba": "6 Mg at 3.67 Å and 6 Zn at 3.83 Å", "Mg1": "3 Au at 2.83 Å, 4 Zn (3 at 3.11 and 1 at 3.27 Å) and 6 Mg (3 at 3.20 and 3 at 3.22 Å)", "Mg2": "1 Au at 2.62 Å, 3 Zn at 2.70 Å, 3 Mg at 3.22 Å and 3 Ba at 3.67 Å", "Au": "8 Mg (2 at 2.62 and 6 at 2.83 Å) [cube]", "Zn": "7 Mg (3 at 2.70, 3 at 3.11 and 1 at 3.27 Å), 3 Au at 3.61 Å and 3 Ba at 3.83 Å"}, "lowest_mixture_of_other_formulas": [{"formula": "BaMg4Au2", "space_group": "P4_2/mnm", "share_of_atoms": 0.438, "formation_energy_eV_per_atom": -0.519, "structure_is_from": "Alexandria"}, {"formula": "BaMg9Zn2", "space_group": "I4_1/amd", "share_of_atoms": 0.312, "formation_energy_eV_per_atom": -0.113, "structure_is_from": "Alexandria"}, {"formula": "BaZn5", "space_group": "Cmcm", "share_of_atoms": 0.195, "formation_energy_eV_per_atom": -0.26, "structure_is_from": "the Materials Project"}, {"formula": "BaMg4Zn9", "space_group": "I4/mcm", "share_of_atoms": 0.055, "formation_energy_eV_per_atom": -0.204, "structure_is_by_analogy": true}], "energy_above_that_mixture_meV_per_atom": 107}, "notes_on_the_results": {"notes": ["No lower state came from starting with parallel spins."]}, "run_times": {"relaxation_and_ground_state": ["The learned potential PET-MAD, first guess at the structure, which DFT may not use (8 atoms): 9 s on 4 vCPUs (AMD EPYC).", "r²SCAN single point, 5 runs (8 atoms): from 13 s (50 k-points, spin-polarised) to 31 s (242 k-points, spin-polarised, light settings) on 4 vCPUs (Intel Xeon), summing to 1.8 min.", "r²SCAN relaxation (8 atoms, 256 k-points, 6 steps): 15 s on 16 vCPUs (Intel Xeon).", "r²SCAN single point with band energies (8 atoms, 338 k-points, bands at 150 k-points): 31 s on 16 vCPUs (Intel Xeon).", "r²SCAN single point with density of states (8 atoms, 100 k-points, 800-point k-mesh for the density of states): 28 s on 4 vCPUs (Intel Xeon).", "r²SCAN+SOC single point with density of states (8 atoms, 100 k-points, 800-point k-mesh for the density of states): 12 s on 16 vCPUs (AMD EPYC).", "Together these used 25 vCPU-minutes."]}}